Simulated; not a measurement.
{"property": "adsorption energy", "adsorbate": "iPrOH", "adsorbate_name": "isopropanol", "adsorbate_formula": "C3H8O", "surface": "bare Ta(110)", "series": ["Adsorption of water and the alcohols, ROH, on bare Ta(110), changing the group R", "Adsorption of iPrOH on the close-packed faces of bare metals, changing the metal"], "definition": "The energy of the slab with one adsorbate, less those of the relaxed clean slab and the free adsorbate, so that a negative one means binding. It has no zero-point, thermal or spin–orbit term.", "method": "Plane-wave PAW DFT, with a dipole correction and Gaussian smearing of 0.2 eV, extrapolated to none. r²SCAN+rVV10 relaxed the slabs at a cutoff of 570 eV with a shifted 3×3 mesh. rev-vdW-DF2 and vdW-DF2 each relaxed the lowest structure and its references again, with no search of its own (so a looser form may be lower in it) and with the slab scaled to its own lattice, at 510 eV (570 for vdW-DF2). The free adsorbate is in a box, at Γ with 0.01 eV of smearing, relaxed from a conformer that the learned potential OrbMol chose. The DFT code's cutoffs are the middle of a smooth edge, and its single points have its search for lower electronic states. The slab's runs have no spin.", "slab": "The slab was cut from the bulk crystal, with 4 atomic layers. The lowest 2 are held at the bulk's places. Its cell has 64 Ta, and one adsorbate on one side, which is 0.81 per nm².", "search": "The learned potential PET-MAD with D3 and another learned potential proposed poses from 240 starts and 48 further moves. DFT took a few steps in 11 trials, and went on to relax 5. The search was for the whole molecule, and didn't look for its reactions, whose products may lie much lower. Starts were put in contact, so a barrier may lie between the gas and a structure here.", "known_errors": "Against 16 measured energies of NH₃ and small organic molecules on Cu, Ag, Au and Pt, r²SCAN+rVV10 failed our check. It missed them by 0.22 eV on average (31% of their mean), always binding too strongly, and changes between like cases by 0.22 eV (42%). The other methods' errors in the energies were 11% in rev-vdW-DF2, 34% in vdW-DF2 and 55% in RPBE (4 cases). Against the RPA on its own structures, on Cu, Ru, Mo and TiN, r²SCAN+rVV10 bound molecules more strongly by 0.42 eV on average (44%, in 38 cases), and atoms and radicals by 0.45 eV (12%, in 17). rev-vdW-DF2 did so by 21% and 13%. In 70 random cases, two searches that were at least as thorough as this one differed by over 0.05 eV in five (by up to 1.2 eV, or about 50%), and in a sixth only one of them found a minimum with the molecule whole. So a lower structure is missed in a few per cent or more. In 25 cases, 1.3 to 2 times the area moved the energy by 0.02 eV on average (1%), and 0.19 at most. On ten metallic faces two more held layers moved CO's and O's energies by 0.06 eV on average (2%), and by 0.13 at most.", "adsorption_energy_eV": {"r²SCAN+rVV10": -1.35, "rev-vdW-DF2": -1.11, "vdW-DF2": -0.83}, "agreement": "The 3 functionals agree on the sign. They span 0.52 eV, or 39% of r²SCAN+rVV10's value.", "lower_product_from_another_start": {"about": "So in r²SCAN+rVV10 the whole adsorbate is at best metastable. The barrier to this wasn't calculated and may be high, and other products may lie lower.", "binding": "It is split into C3H7O (bonded to the surface's Ta) and H (bonded to the surface's Ta). Within the adsorbate 1 O–H bond opened.", "energy_from_the_same_zero_eV": {"r²SCAN+rVV10": -3.93, "rev-vdW-DF2": -3.42, "vdW-DF2": -3.07}}, "log10_of_the_desorption_rate_per_s": {"about": "Only an estimate, which takes the binding energy for the barrier. Its prefactor of 1e16 per second is assumed, and could be off by two or three powers of ten. Each 0.1 eV of error in the energy is about another, and r²SCAN+rVV10 mostly binds too strongly, so the true rate is probably higher, and may lie outside the range. A reaction may come first.", "150 °C": {"r²SCAN+rVV10": 0, "range_over_the_functionals": [0, 6]}, "300 °C": {"r²SCAN+rVV10": 4, "range_over_the_functionals": [4, 9]}}, "in_r²SCAN+rVV10": {"geometry": {"about": "A bond here is a distance within 0.4 Å of the sum of two covalent radii, or 0.3 Å with H.", "binding": "Its O is bonded to 2 Ta of the surface.", "bonds_to_the_surface": {"adsorbate O (which had bonds to 1 C and 1 H) to surface Ta": {"ang": [2.36, 2.39], "bond_index_ICOBI": [0.23, 0.22]}}, "height_of_its_lowest_O_over_the_outermost_Ta_ang": 1.92, "its_most_changed_bonds_free_and_adsorbed_ang": {"C–O": [[1.432, 1.505]], "O–H": [[0.961, 0.978]], "C–C": [[1.519, 1.505], [1.513, 1.505]]}, "angles_free_and_adsorbed_deg": {"at its bonded O": [[108.0], [108.7]]}, "largest_move_in_the_slab_but_for_H_ang": {"Ta": 0.11}, "shortest_distance_to_its_periodic_images_ang": 7.12}, "parts_of_the_energy_eV": {"straining_the_slab": 0.11, "straining_the_adsorbate": 0.11, "joining_the_two_in_those_shapes": -1.57}, "rVV10's_term_within_the_whole_eV": -0.37, "bader_charges_e": {"net_on_the_adsorbate's_atoms": -0.09, "at_its_closest_bonds_before_and_after": {"adsorbate O (which had bonds to 1 C and 1 H)": [-1.11, -1.22], "surface Ta": [-0.13, 0.08]}}, "dipole_of_the_free_adsorbate_debye": 1.6, "work_function_clean_and_covered_eV": [4.98, 3.97], "d_band_centre_of_the_clean_site_from_the_fermi_level_eV": {"Ta": 1.24}, "other_relaxed_structures": [{"binding": "Its O is bonded to 1 Ta of the surface.", "closest_bonds": ["adsorbate O (which had bonds to 1 C and 1 H) to surface Ta, 2.17 Å"], "energy_from_the_same_zero_eV": -1.22}], "structure": {"about": "In Å, from the slab's nearest atom, with z along the outward normal.", "cell_ang": [[11.41, 0.0, 0.0], [-3.803, 10.757, 0.0], [0.0, 0.0, 28.0]], "adsorbate": ["C -1.45 2.39 3.84", "C -1.27 1.10 3.08", "C -0.61 -0.01 3.86", "O -0.42 1.37 1.87", "H -0.49 2.76 4.20", "H -1.91 3.15 3.20", "H -2.10 2.22 4.69", "H -2.21 0.77 2.63", "H -0.49 -0.90 3.24", "H 0.36 0.30 4.25", "H -1.24 -0.28 4.71", "H 0.49 1.57 2.16"], "nearest_atoms_of_the_slab": ["Ta 0.00 0.00 0.00", "Ta -0.97 2.77 0.01", "Ta -2.95 0.04 -0.10", "Ta 1.99 2.74 -0.10", "Ta 2.84 0.03 -0.06", "Ta -3.81 2.76 -0.06", "Ta -1.91 5.41 -0.05", "Ta 0.94 -2.63 -0.05", "Ta -1.89 -2.64 -0.06", "Ta 0.94 1.38 -2.27"]}}, "as_the_other_functionals_relaxed_it": {"rev-vdW-DF2": {"lattice_longer_by_percent": 0.2, "bond_from_its_O_to_Ta_ang": 2.38}, "vdW-DF2": {"lattice_longer_by_percent": 2.7, "bond_from_its_O_to_Ta_ang": 2.49}}, "orbital_levels_from_the_vacuum_eV": {"about": "An empty level within 1.2 eV of the vacuum is left out.", "r²SCAN+rVV10": {"free_adsorbate": {"highest_filled": -6.49}}}, "runs_below": "They are those on the slab with its adsorbate, and any that ran out of memory. The references' had like inputs, and are left out with their warnings. The first steps were stopped after six on purpose, which the DFT code can call a failure.", "run_times": ["relaxations with a learned potential, and not DFT (76 atoms): 42 s on one shared H100.", "search for poses with the learned potential PET-MAD-S 1.6.0 and D3 (76 atoms): 804 s on 16 vCPUs (AMD EPYC).", "run in the DFT code that needed more memory, 15 runs: 179 to 841 s each on 8 vCPUs (AMD EPYC, Intel Xeon).", "r²SCAN+rVV10 first steps from several poses in the DFT code, 4 runs (76 atoms): 745 to 4,002 s each on 16 vCPUs (AMD EPYC, Intel Xeon).", "r²SCAN+rVV10 relaxation, 4 runs (76 atoms): 241 to 3,326 s each on 16 vCPUs (AMD EPYC, Intel Xeon).", "r²SCAN+rVV10 single point, 3 runs (76 atoms): 644 to 1,111 s each on 16 vCPUs (Intel Xeon).", "rev-vdW-DF2 relaxation, 2 runs (76 atoms): 461 to 1,913 s each on 16 vCPUs (AMD EPYC, Intel Xeon).", "rev-vdW-DF2 single point, 2 runs (76 atoms): 126 to 191 s each on 16 vCPUs (AMD EPYC, Intel Xeon).", "vdW-DF2 relaxation, 2 runs (76 atoms): 958 to 1,471 s each on 16 vCPUs (AMD EPYC).", "vdW-DF2 single point, 2 runs (76 atoms): 226 to 247 s each on 16 vCPUs (AMD EPYC, Intel Xeon)."]}